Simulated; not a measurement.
{"formula": "Ca2MgAs2", "space_group": "Cmc2_1", "property": "band gap under pressure", "method": {"name": "r²SCAN+rVV10, from cells of slightly less and more volume with the shape and atoms relaxed, at 0 K", "program": "dft", "known_error": "In our tests of r²SCAN on nine mostly stiff crystals without moments, the gap's dE/d ln V was on average 1.0 eV from the measured one and its dE/dP 7 meV per GPa, though a soft crystal's error per GPa can be many times that."}, "notes": ["The remaining notes are on the crystal's structure and ground state.", "The gap in r²SCAN+rVV10 is typically 20 to 30% too narrow, by our tests."], "values": {"gap_slope_with_pressure_meV_per_GPa": -73.3, "gap_slope_with_log_volume_eV": 3.4, "least_direct_gap_slope_with_log_volume_eV": 2.8, "hydrostatic_bulk_modulus_GPa": 46.4}, "structure": {"cell": {"a": 4.284, "b": 16.198, "c": 7.205}, "sites": [["Ca", "4a", 0, 0.0345, 0], ["Ca", "4a", 0, 0.2013, 0.3364], ["Mg", "4a", 0, 0.4022, 0.157], ["As", "4a", 0, 0.1767, 0.7513], ["As", "4a", 0, 0.4383, 0.7918]], "relaxed_in": "r²SCAN+rVV10", "starting_structure": "a calculated one, made by putting other elements into a structure from the Materials Project or the Crystallography Open Database and relaxing it with the learned potential PET-OMat"}, "ground_state": {"method": "r²SCAN+rVV10", "program": "dft", "energy_above_hull_meV_per_atom": 0, "band_gap_eV": 1.59, "magnetic_order": "none"}, "notes_on_the_results": {"notes": ["With 2% less and more volume (steps of 0.02 in ln V), and the shape and atoms relaxed, the pressure changes by +0.95 and −0.91 GPa, which is a bulk modulus of 46.4 GPa. Each 1% of volume changes a by 0.18%, b by 0.25% and c by 0.56%.", "The r²SCAN+rVV10 gap changes by −71 meV when squeezed and by +65 meV when stretched, so dE/d ln V is 3.40 eV and dE/dP is −73.3 meV per GPa.", "The least direct gap changes by −58 meV when squeezed and by +54 meV when stretched, so its dE/d ln V is 2.80 eV and its dE/dP is −60.3 meV per GPa."]}, "run_times": {"this_property": ["r²SCAN+rVV10 relaxation in a fixed cell, 8 runs (10 atoms, 162 k-points): from 11 s (1 step) to 23 s (4 steps) on 16 vCPUs (AMD EPYC), summing to 2.4 min.", "r²SCAN+rVV10 single point with band energies, 3 runs (10 atoms, 48 k-points, bands at 28 k-points): 23 to 24 s each on 4 vCPUs (AMD EPYC), summing to 71 s.", "Together these used 43 vCPU-minutes."]}}